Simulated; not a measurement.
{"formula": "ScCu4Sn", "space_group": "F-43m", "property": "orbital make-up of the electronic states", "method": {"name": "r²SCAN, with Löwdin's projections of the states", "program": "our DFT code", "known_error": "In our tests on 61 crystals, our DFT code and VASP agreed within 0.05 eV on a centre and 1 point on a share nine times in ten, but another choice of orbitals often changes a share by 10 to 60% of itself, and typically moves a centre by 0.1 eV, or by 0.3 for an early metal's d and 0.7 for a metal's p."}, "notes": ["Our DFT code projects the states on free atoms' orbitals, made orthogonal by Löwdin's method, and our own script averages over energy, so counts and shares are approximate.", "A shell's centre is the mean energy of the middle 80% of its filled states, over all its element's atoms, and its marks are the means around their 10% and 90% points. Its count includes its share of the bonds, so a formally empty shell has one too.", "Energies are from the Fermi level, and states are counted down to −12 eV, or −17 for Sc 3d, Sn 5s and Sn 5p. A shell may have gaps between its marks, so its centre is a mean and needn't be a level. Weight in a distant band can pull a mark far out, and the centre too.", "Densities of states are of both spins, and are converged to about 5%, except beside narrow peaks and in dips. Those at the Fermi level are averaged over about 0.1 eV, so beside a steep edge they take in its tail.", "The rest of the states lies in shells that aren't named, such as most elements' outer s, or in no orbital, as between the atoms. Most metals' empty p shells aren't projected on, so their neighbours' counts and shares take in part of that weight.", "The d shell of Sc is wide enough to take in part of the neighbours' states, so its weight in the filled states and at the Fermi level can be too high.", "These states are calculated without spin–orbit coupling, which would split Sn 5p."], "structure": {"cell": {"a": 7.041}, "sites": [["Sc", "4a", 0, 0, 0], ["Cu", "16e", 0.6255, 0.6255, 0.6255], ["Sn", "4c", 0.25, 0.25, 0.25]], "relaxed_in": "r²SCAN", "starting_structure": "a calculated one from the Materials Project"}, "values": {"filled_shells": {"Sc 3d": {"electrons_per_atom": 2.0, "centre_eV": -2.97, "lower_mark_eV": -6.4, "upper_mark_eV": -0.2}, "Cu 3d": {"electrons_per_atom": 9.7, "centre_eV": -3.86, "lower_mark_eV": -5.1, "upper_mark_eV": -2.7}, "Sn 5s": {"electrons_per_atom": 1.4, "centre_eV": -8.68, "lower_mark_eV": -10.4, "upper_mark_eV": -3.2}, "Sn 5p": {"electrons_per_atom": 3.4, "centre_eV": -4.12, "lower_mark_eV": -7.1, "upper_mark_eV": -1.4}}, "states_at_the_fermi_level_per_eV_per_atom": 0.64, "mean_states_per_eV_per_atom_in_ranges_from_the_fermi_level": {"−1.5 to 0 eV": 0.23, "−0.3 to 0 eV": 0.42, "0 to 0.3 eV": 0.81, "0 to 1.5 eV": 0.88}, "shares_at_the_fermi_level_percent": {"Sc 3d": 39, "Cu 3d": 13, "Sn 5p": 6, "Sn 5s": 4, "the rest": 38}, "states_at_the_fermi_level_per_eV_per_atom_of_its_element": {"Sc 3d": 1.5, "Cu 3d": 0.13, "Sn 5s": 0.16, "Sn 5p": 0.23}}, "ground_state": {"method": "r²SCAN", "program": "our DFT code", "energy_above_hull_meV_per_atom": 98, "magnetic_order": "none"}, "notes_on_the_results": {"notes": ["Within 1.5 eV of the Fermi level the density of states, per eV and atom and averaged over about 0.1 eV, is highest (1.63) at +1.10 eV. It stays above half of that from +0.78 to +1.23 eV. Within 1.5 eV of the Fermi level it is lowest (0.019) at −0.95 eV."]}, "run_times": {"this_property": ["Our DFT code, r²SCAN single point with density of states (6 atoms, 9×9×9 k-mesh, 16×16×16 k-mesh for the density of states): 27 s on 4 vCPUs (AMD EPYC)."]}}